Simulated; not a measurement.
{"formula": "ScAg", "space_group": "Pm-3m", "property": "surface energy and work function", "of": {"face": "(1 0 0)", "terminations": ["Sc, with Ag at 1.71 Å beneath it as cut", "Ag, with Sc at 1.71 Å beneath it as cut"]}, "method": {"name": "r²SCAN on a slab", "program": "dft", "known_error": "In our r²SCAN tests, work functions were 0.2 eV too low on average and up to 0.7 (37 faces of 16 crystals), and five elements' mean surface energies within 21% of measurement; compounds' are untested."}, "notes": ["The surface stress is rough: in our test on one face of a metal, it went from 0.8 to 1.9 N/m with the mesh and the thickness.", "The cut breaks 34.3 Sc–Ag (2.96 Å), 8.6 Ag–Ag (3.42 Å) and 8.6 Sc–Sc (3.42 Å) bonds per nm², for the two new faces together.", "The slab's two sides differ, so its energy and stress are their means, and any pair of numbers is in the order of the terminations.", "The slab is bare and stoichiometric. A learned potential (PET-OMat) chose its cut and starting positions, from which r²SCAN relaxed it, with its middle held. A reconstruction may have been missed, and no other thickness was tried."], "values": {"mean_surface_energy_J_per_m2": 1.44, "work_function_eV": [3.43, 4.1], "mean_tensile_surface_stress_averaged_over_directions_N_per_m": 1.3, "outer_atoms_move_out_from_slab_middle_A": [{"Sc": -0.09}, {"Ag": -0.05}]}, "structure": {"cell": {"a": 3.415}, "sites": [["Sc", "1a", 0, 0, 0], ["Ag", "1b", 0.5, 0.5, 0.5]], "relaxed_in": "r²SCAN", "starting_structure": "a measured one from the Crystallography Open Database", "slab": {"atoms": 10, "thickness_A": 17.1, "surface_cell": {"a": 3.42, "b": 3.42, "gamma": 90.0}}}, "ground_state": {"method": "r²SCAN", "program": "dft", "energy_above_hull_meV_per_atom": 0, "magnetic_order": "none"}, "run_times": {"this_property": ["The learned potential PET-OMat, first guess at the structure, which DFT may not use (2 atoms): 11 s on 4 vCPUs (AMD EPYC).", "The learned potential PET-OMat, screening and relaxations of candidate slabs, 3 runs (at most 112 atoms): from 21 s (1 face) to 45 s (7 faces) on 16 vCPUs (Intel Xeon), summing to 87 s.", "r²SCAN relaxation in a fixed cell, 4 runs (cell with vacuum, 4 steps): from 10 s (12 atoms, 88 k-points) to 29 s (32 atoms, 40 k-points) on 16 vCPUs, summing to 70 s.", "r²SCAN single point, 7 runs: from 9 s (2 atoms, 4,864 k-points) to 2.0 min (32 atoms, 84 k-points, cell with vacuum) on 4 vCPUs, summing to 4.6 min.", "r²SCAN single point (16 atoms, 144 k-points, cell with vacuum): 19 s on 16 vCPUs (AMD EPYC).", "Together these used 66 vCPU-minutes.", "These runs were for 4 cuts of its faces together."]}}